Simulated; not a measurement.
{"material": "amorphous Si₀.₈Ti₀.₂O₁.₇₁N₀.₁₉ on GaN", "family": "amorphous insulators on GaN and silicon carbide", "design": {"channel": "GaN", "host": "Si", "guest": "Ti", "share": 0.2, "nitrogen": 0.1}, "what": "one periodic stack of amorphous Si₀.₈Ti₀.₂O₁.₇₁N₀.₁₉ and GaN(0001), with two interfaces", "formula": "Ga120Ti8H18N128O77Si32", "method": "Quenched from the melt with the learned potential PET-MAD, and partly relaxed in r²SCAN with the channel's inner planes held. The barriers use this stack's line-up, HSE06 edges for the channel, and dielectric-dependent PBE0 edges for the vibrating glass. The channel is two mirrored halves, whose backs are capped with hydrogen and face each other across a gap.", "check_against_measurements": {"summary": "Barriers for holes were compared with 18 photoemission values from three groups, mostly of simple oxides on GaN. A change of insulator within one group's values was 0.63 eV off, against 1.03 eV for predicting no change, but among the metal oxides alone it was hardly better than predicting no change. Barriers for electrons failed the same check (1.6 eV off, no better than no change), and oxynitrides, the interface's own dipole and the other properties are unchecked.", "properties": {"barrier for holes": {"bar": "missed, with an error in a change of 0.63 eV, where 0.5 was allowed and predicting no change gives 1.03", "least_change_taken_as_resolved": "0.65 eV"}}, "failed": {"barrier for electrons": "an error in a change of 1.63 eV, against a bar of 0.50 and 1.60 for predicting no change"}}, "known_limit": "Against 12 measured cases on GaN and SiC, ten of this method's conduction edges were within about 0.8 eV, as often high as low. MgO's was about 3 eV too low, and that of an oxide of Al and Ti 1.5 eV too high. So a change in the barrier for electrons between insulators was no better than predicting none.", "caveats": ["By our own rule, a cell is partly crystallised if its cations' strongest Bragg peak is over half a perfect crystal's. Glassy ones have 0.15 to 0.4 of it, and some lie between.", "The hybrid's gaps of these glasses can miss those of real films by about 2 eV either way. Silica's is 9.9 eV against a measured 8.9 (Afanas'ev and Stesmans, 2000), and MgO's barriers on GaN are 2.3 eV for holes and 0.1 for electrons, against a measured 1.2 and 2.8 (Supardan and colleagues, 2019)."], "against_photoemission": "This very pair wasn't compared. In the check's SiO₂ on GaN, the barrier for holes is within 0.1 eV of the median of 2 series of measurements (whose values span 1.2 eV). Nitrogen moves the valence edge, and this design may miss by another amount.", "quench_ps": 13.8, "partly_crystallised": false, "strongest_bragg_peak_of_the_cations": 0.309, "barriers_ev": {"electrons": 1.937, "holes": 1.784}, "r2scan_gap_at_one_k_point_ev": 1.811, "largest_force_left_ev_angstrom": 0.084, "structure_from_learned_potential": {"lattice_angstrom": [[9.567, 5.524, 0.0], [-9.567, 5.524, 0.0], [0.0, 0.0, 46.172]], "sites_fractional": [["Ga", 0.9996, 0.5088, 0.6063], ["Ga", 0.1719, 0.8311, 0.6072], ["Ga", 0.9986, 0.9884, 0.6072], ["Ga", 0.1741, 0.338, 0.6084], ["Ga", 0.3397, 0.6689, 0.6087], ["Ga", 0.336, 0.1667, 0.5999], ["Ga", 0.5036, 0.5044, 0.6027], ["Ga", 0.6728, 0.8371, 0.61], ["Ga", 0.5076, 0.004, 0.6076], ["Ga", 0.6694, 0.333, 0.6039], ["Ga", 0.8403, 0.6645, 0.612], ["Ga", 0.841, 0.1698, 0.6109], ["N", 0.1749, 0.6662, 0.5929], ["N", 0.3384, 0.0009, 0.5935], ["N", 0.1664, 0.1649, 0.5951], ["N", 0.3349, 0.501, 0.5926], ["N", 0.5055, 0.8366, 0.5949], ["N", 0.5026, 0.3321, 0.5912], ["N", 0.6732, 0.6724, 0.5941], ["N", 0.8378, 0.0041, 0.5938], ["N", 0.6749, 0.1688, 0.5931], ["N", 0.8294, 0.4987, 0.5921], ["N", 0.0038, 0.8247, 0.5927], ["N", 0.0052, 0.3386, 0.5962], ["Ga", 0.1682, 0.6664, 0.5513], ["Ga", 0.3338, 0.9977, 0.5506], ["Ga", 0.1642, 0.1661, 0.5511], ["Ga", 0.3325, 0.5006, 0.5509], ["Ga", 0.5013, 0.8332, 0.5523], ["Ga", 0.5018, 0.3342, 0.5492], ["Ga", 0.6701, 0.6699, 0.552], ["Ga", 0.8328, 0.0006, 0.5521], ["Ga", 0.6685, 0.1666, 0.5513], ["Ga", 0.8332, 0.5013, 0.5508], ["Ga", 0.9996, 0.8307, 0.5515], ["Ga", 0.9994, 0.3334, 0.5526], ["N", 0.0, 0.5, 0.5376], ["N", 0.1667, 0.8333, 0.5376], ["N", 0.0, 0.0, 0.5376], ["N", 0.1667, 0.3333, 0.5376], ["N", 0.3333, 0.6667, 0.5376], ["N", 0.3333, 0.1667, 0.5376], ["N", 0.5, 0.5, 0.5376], ["N", 0.6667, 0.8333, 0.5376], ["N", 0.5, 0.0, 0.5376], ["N", 0.6667, 0.3333, 0.5376], ["N", 0.8333, 0.6667, 0.5376], ["N", 0.8333, 0.1667, 0.5376], ["Ga", 0.0, 0.5, 0.4952], ["Ga", 0.1667, 0.8333, 0.4952], ["Ga", 0.0, 0.0, 0.4952], ["Ga", 0.1667, 0.3333, 0.4952], ["Ga", 0.3333, 0.6667, 0.4952], ["Ga", 0.3333, 0.1667, 0.4952], ["Ga", 0.5, 0.5, 0.4952], ["Ga", 0.6667, 0.8333, 0.4952], ["Ga", 0.5, 0.0, 0.4952], ["Ga", 0.6667, 0.3333, 0.4952], ["Ga", 0.8333, 0.6667, 0.4952], ["Ga", 0.8333, 0.1667, 0.4952], ["N", 0.1667, 0.6667, 0.4813], ["N", 0.3333, 1.0, 0.4813], ["N", 0.1667, 0.1667, 0.4813], ["N", 0.3333, 0.5, 0.4813], ["N", 0.5, 0.8333, 0.4813], ["N", 0.5, 0.3333, 0.4813], ["N", 0.6667, 0.6667, 0.4813], ["N", 0.8333, 1.0, 0.4813], ["N", 0.6667, 0.1667, 0.4813], ["N", 0.8333, 0.5, 0.4813], ["N", 0.0, 0.8333, 0.4813], ["N", 1.0, 0.3333, 0.4813], ["Ga", 0.1667, 0.6667, 0.4389], ["Ga", 0.3333, 1.0, 0.4389], ["Ga", 0.1667, 0.1667, 0.4389], ["Ga", 0.3333, 0.5, 0.4389], ["Ga", 0.5, 0.8333, 0.4389], ["Ga", 0.5, 0.3333, 0.4389], ["Ga", 0.6667, 0.6667, 0.4389], ["Ga", 0.8333, 1.0, 0.4389], ["Ga", 0.6667, 0.1667, 0.4389], ["Ga", 0.8333, 0.5, 0.4389], ["Ga", 0.0, 0.8333, 0.4389], ["Ga", 1.0, 0.3333, 0.4389], ["N", 0.0, 0.5, 0.4251], ["N", 0.1667, 0.8333, 0.4251], ["N", 0.0, 0.0, 0.4251], ["N", 0.1667, 0.3333, 0.4251], ["N", 0.3333, 0.6667, 0.4251], ["N", 0.3333, 0.1667, 0.4251], ["N", 0.5, 0.5, 0.4251], ["N", 0.6667, 0.8333, 0.4251], ["N", 0.5, 0.0, 0.4251], ["N", 0.6667, 0.3333, 0.4251], ["N", 0.8333, 0.6667, 0.4251], ["N", 0.8333, 0.1667, 0.4251], ["Ga", 0.0, 0.5, 0.3827], ["Ga", 0.1667, 0.8333, 0.3827], ["Ga", 0.0, 0.0, 0.3827], ["Ga", 0.1667, 0.3333, 0.3827], ["Ga", 0.3333, 0.6667, 0.3827], ["Ga", 0.3333, 0.1667, 0.3827], ["Ga", 0.5, 0.5, 0.3827], ["Ga", 0.6667, 0.8333, 0.3827], ["Ga", 0.5, 0.0, 0.3827], ["Ga", 0.6667, 0.3333, 0.3827], ["Ga", 0.8333, 0.6667, 0.3827], ["Ga", 0.8333, 0.1667, 0.3827], ["N", 0.1667, 0.6667, 0.3688], ["N", 0.3333, 1.0, 0.3688], ["N", 0.1667, 0.1667, 0.3688], ["N", 0.3333, 0.5, 0.3688], ["N", 0.5, 0.8333, 0.3688], ["N", 0.5, 0.3333, 0.3688], ["N", 0.6667, 0.6667, 0.3688], ["N", 0.8333, 1.0, 0.3688], ["N", 0.6667, 0.1667, 0.3688], ["N", 0.8333, 0.5, 0.3688], ["N", 0.0, 0.8333, 0.3688], ["N", 1.0, 0.3333, 0.3688], ["H", 0.3333, 1.0, 0.3467], ["H", 0.1667, 0.1667, 0.3467], ["H", 0.3333, 0.5, 0.3467], ["H", 0.5, 0.8333, 0.3467], ["H", 0.6667, 0.6667, 0.3467], ["H", 0.6667, 0.1667, 0.3467], ["H", 0.8333, 0.5, 0.3467], ["H", 0.0, 0.8333, 0.3467], ["H", 1.0, 0.3333, 0.3467], ["Ga", 0.0058, 0.5008, 0.0018], ["Ga", 0.1681, 0.8368, 0.0015], ["Ga", 0.9961, 0.0014, 0.9968], ["Ga", 0.1659, 0.3322, 0.0024], ["Ga", 0.3346, 0.673, 0.0022], ["Ga", 0.3357, 0.1672, 0.9991], ["Ga", 0.4957, 0.4966, 0.9971], ["Ga", 0.666, 0.839, 0.0023], ["Ga", 0.5002, 0.0002, 0.0009], ["Ga", 0.666, 0.3331, 0.0007], ["Ga", 0.8344, 0.6665, 0.9974], ["Ga", 0.8247, 0.1603, 0.9986], ["N", 0.1647, 0.6686, 0.0149], ["N", 0.3337, 0.0031, 0.0151], ["N", 0.1655, 0.1655, 0.0135], ["N", 0.3331, 0.5024, 0.0133], ["N", 0.4984, 0.8346, 0.0164], ["N", 0.5001, 0.3348, 0.0134], ["N", 0.664, 0.6653, 0.0112], ["N", 0.8393, 0.0048, 0.0146], ["N", 0.665, 0.1667, 0.0144], ["N", 0.8373, 0.5022, 0.0133], ["N", 0.9972, 0.8347, 0.0127], ["N", 0.9983, 0.3304, 0.0138], ["Ga", 0.1663, 0.6673, 0.0569], ["Ga", 0.3338, 0.001, 0.0565], ["Ga", 0.166, 0.1651, 0.0558], ["Ga", 0.3342, 0.5005, 0.0561], ["Ga", 0.4999, 0.8341, 0.0574], ["Ga", 0.4995, 0.3331, 0.0558], ["Ga", 0.6663, 0.6658, 0.055], ["Ga", 0.8358, 0.0017, 0.0562], ["Ga", 0.6667, 0.1665, 0.0562], ["Ga", 0.834, 0.5009, 0.0559], ["Ga", 0.9991, 0.8338, 0.0553], ["Ga", 0.9992, 0.3322, 0.0563], ["N", 0.0, 0.5, 0.0701], ["N", 0.1667, 0.8333, 0.0701], ["N", 0.0, 0.0, 0.0701], ["N", 0.1667, 0.3333, 0.0701], ["N", 0.3333, 0.6667, 0.0701], ["N", 0.3333, 0.1667, 0.0701], ["N", 0.5, 0.5, 0.0701], ["N", 0.6667, 0.8333, 0.0701], ["N", 0.5, 0.0, 0.0701], ["N", 0.6667, 0.3333, 0.0701], ["N", 0.8333, 0.6667, 0.0701], ["N", 0.8333, 0.1667, 0.0701], ["Ga", 0.0, 0.5, 0.1125], ["Ga", 0.1667, 0.8333, 0.1125], ["Ga", 0.0, 0.0, 0.1125], ["Ga", 0.1667, 0.3333, 0.1125], ["Ga", 0.3333, 0.6667, 0.1125], ["Ga", 0.3333, 0.1667, 0.1125], ["Ga", 0.5, 0.5, 0.1125], ["Ga", 0.6667, 0.8333, 0.1125], ["Ga", 0.5, 0.0, 0.1125], ["Ga", 0.6667, 0.3333, 0.1125], ["Ga", 0.8333, 0.6667, 0.1125], ["Ga", 0.8333, 0.1667, 0.1125], ["N", 0.1667, 0.6667, 0.1264], ["N", 0.3333, 1.0, 0.1264], ["N", 0.1667, 0.1667, 0.1264], ["N", 0.3333, 0.5, 0.1264], ["N", 0.5, 0.8333, 0.1264], ["N", 0.5, 0.3333, 0.1264], ["N", 0.6667, 0.6667, 0.1264], ["N", 0.8333, 1.0, 0.1264], ["N", 0.6667, 0.1667, 0.1264], ["N", 0.8333, 0.5, 0.1264], ["N", 0.0, 0.8333, 0.1264], ["N", 1.0, 0.3333, 0.1264], ["Ga", 0.1667, 0.6667, 0.1687], ["Ga", 0.3333, 1.0, 0.1687], ["Ga", 0.1667, 0.1667, 0.1687], ["Ga", 0.3333, 0.5, 0.1687], ["Ga", 0.5, 0.8333, 0.1687], ["Ga", 0.5, 0.3333, 0.1687], ["Ga", 0.6667, 0.6667, 0.1687], ["Ga", 0.8333, 1.0, 0.1687], ["Ga", 0.6667, 0.1667, 0.1687], ["Ga", 0.8333, 0.5, 0.1687], ["Ga", 0.0, 0.8333, 0.1687], ["Ga", 1.0, 0.3333, 0.1687], ["N", 0.0, 0.5, 0.1826], ["N", 0.1667, 0.8333, 0.1826], ["N", 0.0, 0.0, 0.1826], ["N", 0.1667, 0.3333, 0.1826], ["N", 0.3333, 0.6667, 0.1826], ["N", 0.3333, 0.1667, 0.1826], ["N", 0.5, 0.5, 0.1826], ["N", 0.6667, 0.8333, 0.1826], ["N", 0.5, 0.0, 0.1826], ["N", 0.6667, 0.3333, 0.1826], ["N", 0.8333, 0.6667, 0.1826], ["N", 0.8333, 0.1667, 0.1826], ["Ga", 0.0, 0.5, 0.225], ["Ga", 0.1667, 0.8333, 0.225], ["Ga", 0.0, 0.0, 0.225], ["Ga", 0.1667, 0.3333, 0.225], ["Ga", 0.3333, 0.6667, 0.225], ["Ga", 0.3333, 0.1667, 0.225], ["Ga", 0.5, 0.5, 0.225], ["Ga", 0.6667, 0.8333, 0.225], ["Ga", 0.5, 0.0, 0.225], ["Ga", 0.6667, 0.3333, 0.225], ["Ga", 0.8333, 0.6667, 0.225], ["Ga", 0.8333, 0.1667, 0.225], ["N", 0.1667, 0.6667, 0.2389], ["N", 0.3333, 1.0, 0.2389], ["N", 0.1667, 0.1667, 0.2389], ["N", 0.3333, 0.5, 0.2389], ["N", 0.5, 0.8333, 0.2389], ["N", 0.5, 0.3333, 0.2389], ["N", 0.6667, 0.6667, 0.2389], ["N", 0.8333, 1.0, 0.2389], ["N", 0.6667, 0.1667, 0.2389], ["N", 0.8333, 0.5, 0.2389], ["N", 0.0, 0.8333, 0.2389], ["N", 1.0, 0.3333, 0.2389], ["H", 0.3333, 1.0, 0.261], ["H", 0.1667, 0.1667, 0.261], ["H", 0.3333, 0.5, 0.261], ["H", 0.5, 0.8333, 0.261], ["H", 0.6667, 0.6667, 0.261], ["H", 0.6667, 0.1667, 0.261], ["H", 0.8333, 0.5, 0.261], ["H", 0.0, 0.8333, 0.261], ["H", 1.0, 0.3333, 0.261], ["O", 0.2105, 0.8267, 0.6456], ["Si", 0.3108, 0.6346, 0.6788], ["O", 0.3931, 0.6788, 0.8709], ["O", 0.4608, 0.8351, 0.8252], ["O", 0.0024, 0.3308, 0.917], ["O", 0.2303, 0.3555, 0.8023], ["Si", 0.9961, 0.0627, 0.7189], ["O", 0.0101, 0.1227, 0.8083], ["O", 0.839, 0.2186, 0.8729], ["N", 0.0151, 0.9998, 0.955], ["Si", 0.1979, 0.1999, 0.8835], ["Si", 0.3914, 0.4609, 0.7953], ["O", 0.6624, 0.7344, 0.9407], ["O", 0.4164, 0.4923, 0.7602], ["O", 0.8992, 0.5391, 0.774], ["Si", 0.825, 0.2489, 0.8068], ["Si", 0.8661, 0.9471, 0.6611], ["O", 0.9607, 0.8999, 0.6427], ["Si", 0.1238, 0.4334, 0.9398], ["O", 0.3943, 0.0717, 0.7134], ["Si", 0.0984, 0.2742, 0.8235], ["N", 0.0249, 0.2156, 0.7032], ["O", 0.1576, 0.8522, 0.8507], ["O", 0.3842, 0.7592, 0.7021], ["O", 0.1624, 0.267, 0.8552], ["O", 0.9738, 0.5943, 0.6388], ["O", 0.7467, 0.6064, 0.6471], ["O", 0.1443, 0.5879, 0.6753], ["O", 0.5249, 0.973, 0.7381], ["O", 0.5477, 0.4494, 0.6894], ["Si", 0.2468, 0.6157, 0.8891], ["O", 0.1891, 0.8736, 0.9617], ["O", 0.4754, 0.4389, 0.6405], ["O", 0.8402, 0.1714, 0.7779], ["O", 0.6453, 0.757, 0.8436], ["O", 0.4729, 0.0083, 0.9619], ["O", 0.5195, 0.8528, 0.9219], ["Si", 0.0183, 0.769, 0.8316], ["O", 0.3179, 0.5063, 0.6948], ["Si", 0.0614, 0.522, 0.8348], ["Si", 0.6949, 0.44, 0.8907], ["O", 0.1687, 0.7539, 0.7343], ["N", 0.763, 0.6493, 0.8], ["O", 0.9387, 0.1131, 0.649], ["Si", 0.6629, 0.1958, 0.6601], ["O", 0.5429, 0.3066, 0.9002], ["Ti", 0.3552, 0.8109, 0.7371], ["O", 0.2018, 0.6267, 0.8174], ["O", 0.0447, 0.7987, 0.7967], ["O", 0.1816, 0.3449, 0.9585], ["Si", 0.0114, 0.6943, 0.7218], ["Si", 0.7702, 0.7842, 0.821], ["O", 0.6906, 0.3603, 0.9612], ["Si", 0.6867, 0.1098, 0.859], ["Ti", 0.3765, 0.8583, 0.9412], ["Si", 0.3024, 0.1486, 0.7165], ["O", 0.0451, 0.0877, 0.8955], ["O", 0.4276, 0.6034, 0.8111], ["Si", 0.9396, 0.3685, 0.8885], ["O", 0.728, 0.1102, 0.8257], ["Si", 0.5555, 0.1164, 0.7232], ["O", 0.192, 0.3511, 0.6488], ["N", 0.8269, 0.4143, 0.9025], ["Si", 0.0892, 0.6938, 0.6626], ["Ti", 0.0149, 0.28, 0.6701], ["O", 0.0283, 0.7469, 0.6886], ["Si", 0.6204, 0.4674, 0.6588], ["Ti", 0.3596, 0.3937, 0.675], ["Ti", 0.7801, 0.4273, 0.7455], ["Ti", 0.8328, 0.3625, 0.9447], ["Si", 0.8894, 0.0545, 0.7833], ["N", 0.3022, 0.164, 0.9578], ["O", 0.6986, 0.568, 0.907], ["O", 0.6391, 0.3298, 0.648], ["O", 0.2494, 0.5387, 0.9187], ["O", 0.4511, 0.4491, 0.9583], ["O", 0.9311, 0.0311, 0.7513], ["O", 0.8294, 0.2173, 0.9609], ["O", 0.1382, 0.0508, 0.7231], ["O", 0.9652, 0.5983, 0.8347], ["O", 0.3791, 0.6644, 0.6471], ["Si", 0.5306, 0.8019, 0.8533], ["O", 0.3007, 0.2177, 0.6855], ["O", 0.6717, 0.9356, 0.9698], ["O", 0.4103, 0.0149, 0.8991], ["O", 0.573, 0.1642, 0.8595], ["O", 0.8234, 0.2537, 0.6485], ["O", 0.6469, 0.2416, 0.7454], ["O", 0.2332, 0.7491, 0.9019], ["O", 0.2842, 0.3063, 0.9101], ["O", 0.8419, 0.6541, 0.9577], ["O", 0.3064, 0.1415, 0.872], ["O", 0.3276, 0.7133, 0.9641], ["Ti", 0.228, 0.9023, 0.8873], ["O", 0.7854, 0.902, 0.7974], ["Si", 0.4618, 0.1637, 0.8829], ["O", 0.6163, 0.9505, 0.8699], ["Si", 0.4967, 0.4019, 0.7582], ["N", 0.092, 0.5007, 0.8707], ["O", 0.9088, 0.5218, 0.7176], ["O", 0.9302, 0.7464, 0.7442], ["O", 0.8913, 0.8202, 0.9107], ["O", 0.5433, 0.0575, 0.6453], ["Si", 0.1686, 0.0006, 0.9491], ["Si", 0.3601, 0.7025, 0.8051], ["Si", 0.6613, 0.881, 0.9374], ["O", 0.9085, 0.8202, 0.841], ["O", 0.1603, 0.9597, 0.9146], ["O", 0.887, 0.9446, 0.6959], ["O", 0.6525, 0.4833, 0.7447], ["O", 0.6813, 0.4591, 0.8553], ["N", 0.9926, 0.3538, 0.8211], ["N", 0.501, 0.3898, 0.7968], ["Si", 0.9421, 0.9805, 0.9209], ["O", 0.0356, 0.4893, 0.9594], ["O", 0.362, 0.7329, 0.7711], ["Ti", 0.6794, 0.4556, 0.8159], ["O", 0.6543, 0.1769, 0.6944], ["Si", 0.3182, 0.3153, 0.945], ["Si", 0.776, 0.6912, 0.9303], ["Si", 0.9068, 0.6903, 0.7779], ["O", 0.8019, 0.993, 0.9199], ["O", 0.7075, 0.8696, 0.6491], ["O", 0.3871, 0.2618, 0.7415], ["O", 0.739, 0.3318, 0.8042]]}, "structure_after_r2scan": {"lattice_angstrom": [[9.567, 5.524, 0.0], [-9.567, 5.524, 0.0], [0.0, 0.0, 46.172]], "sites_fractional": [["Ga", 0.9995, 0.5102, 0.607], ["Ga", 0.1708, 0.832, 0.6071], ["Ga", 0.9926, 0.9845, 0.6098], ["Ga", 0.1713, 0.335, 0.6086], ["Ga", 0.3387, 0.6656, 0.609], ["Ga", 0.3359, 0.168, 0.6007], ["Ga", 0.5025, 0.5001, 0.6042], ["Ga", 0.6669, 0.8335, 0.611], ["Ga", 0.5028, 0.9992, 0.607], ["Ga", 0.6706, 0.3336, 0.6039], ["Ga", 0.8382, 0.6687, 0.6145], ["Ga", 0.8342, 0.1673, 0.6075], ["N", 0.1747, 0.666, 0.5934], ["N", 0.3377, 0.0014, 0.5935], ["N", 0.1635, 0.1617, 0.5957], ["N", 0.3338, 0.4977, 0.5932], ["N", 0.5028, 0.8332, 0.5946], ["N", 0.5042, 0.3315, 0.5909], ["N", 0.6695, 0.6704, 0.595], ["N", 0.834, 0.0005, 0.5945], ["N", 0.6701, 0.1669, 0.5927], ["N", 0.8309, 0.5012, 0.5928], ["N", 0.006, 0.8287, 0.5926], ["N", 0.0028, 0.3375, 0.5961], ["Ga", 0.1682, 0.6666, 0.5516], ["Ga", 0.3334, 0.998, 0.5507], ["Ga", 0.1634, 0.1651, 0.5516], ["Ga", 0.3329, 0.5004, 0.5513], ["Ga", 0.5011, 0.8324, 0.5522], ["Ga", 0.5018, 0.3344, 0.5493], ["Ga", 0.6697, 0.6693, 0.5527], ["Ga", 0.8327, 0.9991, 0.5522], ["Ga", 0.6673, 0.1666, 0.5508], ["Ga", 0.8336, 0.5023, 0.5513], ["Ga", 0.9998, 0.8315, 0.5517], ["Ga", 0.0, 0.3344, 0.5523], ["N", 0.0, 0.5, 0.5376], ["N", 0.1667, 0.8333, 0.5376], ["N", 0.0, 0.0, 0.5376], ["N", 0.1667, 0.3333, 0.5376], ["N", 0.3333, 0.6667, 0.5376], ["N", 0.3333, 0.1667, 0.5376], ["N", 0.5, 0.5, 0.5376], ["N", 0.6667, 0.8333, 0.5376], ["N", 0.5, 0.0, 0.5376], ["N", 0.6667, 0.3333, 0.5376], ["N", 0.8333, 0.6667, 0.5376], ["N", 0.8333, 0.1667, 0.5376], ["Ga", 0.0, 0.5, 0.4952], ["Ga", 0.1667, 0.8333, 0.4952], ["Ga", 0.0, 0.0, 0.4952], ["Ga", 0.1667, 0.3333, 0.4952], ["Ga", 0.3333, 0.6667, 0.4952], ["Ga", 0.3333, 0.1667, 0.4952], ["Ga", 0.5, 0.5, 0.4952], ["Ga", 0.6667, 0.8333, 0.4952], ["Ga", 0.5, 0.0, 0.4952], ["Ga", 0.6667, 0.3333, 0.4952], ["Ga", 0.8333, 0.6667, 0.4952], ["Ga", 0.8333, 0.1667, 0.4952], ["N", 0.1667, 0.6667, 0.4813], ["N", 0.3333, 1.0, 0.4813], ["N", 0.1667, 0.1667, 0.4813], ["N", 0.3333, 0.5, 0.4813], ["N", 0.5, 0.8333, 0.4813], ["N", 0.5, 0.3333, 0.4813], ["N", 0.6667, 0.6667, 0.4813], ["N", 0.8333, 1.0, 0.4813], ["N", 0.6667, 0.1667, 0.4813], ["N", 0.8333, 0.5, 0.4813], ["N", 0.0, 0.8333, 0.4813], ["N", 1.0, 0.3333, 0.4813], ["Ga", 0.1667, 0.6667, 0.4389], ["Ga", 0.3333, 1.0, 0.4389], ["Ga", 0.1667, 0.1667, 0.4389], ["Ga", 0.3333, 0.5, 0.4389], ["Ga", 0.5, 0.8333, 0.4389], ["Ga", 0.5, 0.3333, 0.4389], ["Ga", 0.6667, 0.6667, 0.4389], ["Ga", 0.8333, 1.0, 0.4389], ["Ga", 0.6667, 0.1667, 0.4389], ["Ga", 0.8333, 0.5, 0.4389], ["Ga", 0.0, 0.8333, 0.4389], ["Ga", 1.0, 0.3333, 0.4389], ["N", 0.0, 0.5, 0.4251], ["N", 0.1667, 0.8333, 0.4251], ["N", 0.0, 0.0, 0.4251], ["N", 0.1667, 0.3333, 0.4251], ["N", 0.3333, 0.6667, 0.4251], ["N", 0.3333, 0.1667, 0.4251], ["N", 0.5, 0.5, 0.4251], ["N", 0.6667, 0.8333, 0.4251], ["N", 0.5, 0.0, 0.4251], ["N", 0.6667, 0.3333, 0.4251], ["N", 0.8333, 0.6667, 0.4251], ["N", 0.8333, 0.1667, 0.4251], ["Ga", 0.0, 0.5, 0.3827], ["Ga", 0.1667, 0.8333, 0.3827], ["Ga", 0.0, 0.0, 0.3827], ["Ga", 0.1667, 0.3333, 0.3827], ["Ga", 0.3333, 0.6667, 0.3827], ["Ga", 0.3333, 0.1667, 0.3827], ["Ga", 0.5, 0.5, 0.3827], ["Ga", 0.6667, 0.8333, 0.3827], ["Ga", 0.5, 0.0, 0.3827], ["Ga", 0.6667, 0.3333, 0.3827], ["Ga", 0.8333, 0.6667, 0.3827], ["Ga", 0.8333, 0.1667, 0.3827], ["N", 0.1667, 0.6667, 0.3688], ["N", 0.3333, 1.0, 0.3688], ["N", 0.1667, 0.1667, 0.3688], ["N", 0.3333, 0.5, 0.3688], ["N", 0.5, 0.8333, 0.3688], ["N", 0.5, 0.3333, 0.3688], ["N", 0.6667, 0.6667, 0.3688], ["N", 0.8333, 1.0, 0.3688], ["N", 0.6667, 0.1667, 0.3688], ["N", 0.8333, 0.5, 0.3688], ["N", 0.0, 0.8333, 0.3688], ["N", 1.0, 0.3333, 0.3688], ["H", 0.3333, 1.0, 0.3467], ["H", 0.1667, 0.1667, 0.3467], ["H", 0.3333, 0.5, 0.3467], ["H", 0.5, 0.8333, 0.3467], ["H", 0.6667, 0.6667, 0.3467], ["H", 0.6667, 0.1667, 0.3467], ["H", 0.8333, 0.5, 0.3467], ["H", 0.0, 0.8333, 0.3467], ["H", 1.0, 0.3333, 0.3467], ["Ga", 0.0049, 0.5012, 0.0016], ["Ga", 0.1674, 0.8371, 0.0018], ["Ga", 0.9958, 0.0017, 0.997], ["Ga", 0.1651, 0.3324, 0.0024], ["Ga", 0.3342, 0.6737, 0.0022], ["Ga", 0.3349, 0.1672, 0.9991], ["Ga", 0.4949, 0.4968, 0.9973], ["Ga", 0.6656, 0.8394, 0.0024], ["Ga", 0.4998, 0.0005, 0.0011], ["Ga", 0.666, 0.3337, 0.001], ["Ga", 0.8334, 0.667, 0.9972], ["Ga", 0.8249, 0.1613, 0.9989], ["N", 0.164, 0.669, 0.015], ["N", 0.3334, 0.0037, 0.0152], ["N", 0.1653, 0.1662, 0.0136], ["N", 0.3323, 0.5028, 0.0134], ["N", 0.498, 0.8353, 0.0164], ["N", 0.4995, 0.335, 0.0135], ["N", 0.6633, 0.6657, 0.0113], ["N", 0.8387, 0.005, 0.0146], ["N", 0.6649, 0.1673, 0.0145], ["N", 0.837, 0.503, 0.0133], ["N", 0.9963, 0.8346, 0.0129], ["N", 0.9982, 0.3312, 0.0139], ["Ga", 0.1662, 0.6673, 0.0569], ["Ga", 0.3338, 0.0012, 0.0565], ["Ga", 0.1659, 0.1653, 0.0558], ["Ga", 0.334, 0.5006, 0.056], ["Ga", 0.4997, 0.8342, 0.0574], ["Ga", 0.4993, 0.3331, 0.0558], ["Ga", 0.6661, 0.6658, 0.055], ["Ga", 0.8357, 0.0018, 0.0563], ["Ga", 0.6665, 0.1664, 0.0563], ["Ga", 0.834, 0.5012, 0.0558], ["Ga", 0.9987, 0.8337, 0.0553], ["Ga", 0.9992, 0.3324, 0.0563], ["N", 0.0, 0.5, 0.0701], ["N", 0.1667, 0.8333, 0.0701], ["N", 0.0, 0.0, 0.0701], ["N", 0.1667, 0.3333, 0.0701], ["N", 0.3333, 0.6667, 0.0701], ["N", 0.3333, 0.1667, 0.0701], ["N", 0.5, 0.5, 0.0701], ["N", 0.6667, 0.8333, 0.0701], ["N", 0.5, 0.0, 0.0701], ["N", 0.6667, 0.3333, 0.0701], ["N", 0.8333, 0.6667, 0.0701], ["N", 0.8333, 0.1667, 0.0701], ["Ga", 0.0, 0.5, 0.1125], ["Ga", 0.1667, 0.8333, 0.1125], ["Ga", 0.0, 0.0, 0.1125], ["Ga", 0.1667, 0.3333, 0.1125], ["Ga", 0.3333, 0.6667, 0.1125], ["Ga", 0.3333, 0.1667, 0.1125], ["Ga", 0.5, 0.5, 0.1125], ["Ga", 0.6667, 0.8333, 0.1125], ["Ga", 0.5, 0.0, 0.1125], ["Ga", 0.6667, 0.3333, 0.1125], ["Ga", 0.8333, 0.6667, 0.1125], ["Ga", 0.8333, 0.1667, 0.1125], ["N", 0.1667, 0.6667, 0.1264], ["N", 0.3333, 1.0, 0.1264], ["N", 0.1667, 0.1667, 0.1264], ["N", 0.3333, 0.5, 0.1264], ["N", 0.5, 0.8333, 0.1264], ["N", 0.5, 0.3333, 0.1264], ["N", 0.6667, 0.6667, 0.1264], ["N", 0.8333, 1.0, 0.1264], ["N", 0.6667, 0.1667, 0.1264], ["N", 0.8333, 0.5, 0.1264], ["N", 0.0, 0.8333, 0.1264], ["N", 1.0, 0.3333, 0.1264], ["Ga", 0.1667, 0.6667, 0.1687], ["Ga", 0.3333, 1.0, 0.1687], ["Ga", 0.1667, 0.1667, 0.1687], ["Ga", 0.3333, 0.5, 0.1687], ["Ga", 0.5, 0.8333, 0.1687], ["Ga", 0.5, 0.3333, 0.1687], ["Ga", 0.6667, 0.6667, 0.1687], ["Ga", 0.8333, 1.0, 0.1687], ["Ga", 0.6667, 0.1667, 0.1687], ["Ga", 0.8333, 0.5, 0.1687], ["Ga", 0.0, 0.8333, 0.1687], ["Ga", 1.0, 0.3333, 0.1687], ["N", 0.0, 0.5, 0.1826], ["N", 0.1667, 0.8333, 0.1826], ["N", 0.0, 0.0, 0.1826], ["N", 0.1667, 0.3333, 0.1826], ["N", 0.3333, 0.6667, 0.1826], ["N", 0.3333, 0.1667, 0.1826], ["N", 0.5, 0.5, 0.1826], ["N", 0.6667, 0.8333, 0.1826], ["N", 0.5, 0.0, 0.1826], ["N", 0.6667, 0.3333, 0.1826], ["N", 0.8333, 0.6667, 0.1826], ["N", 0.8333, 0.1667, 0.1826], ["Ga", 0.0, 0.5, 0.225], ["Ga", 0.1667, 0.8333, 0.225], ["Ga", 0.0, 0.0, 0.225], ["Ga", 0.1667, 0.3333, 0.225], ["Ga", 0.3333, 0.6667, 0.225], ["Ga", 0.3333, 0.1667, 0.225], ["Ga", 0.5, 0.5, 0.225], ["Ga", 0.6667, 0.8333, 0.225], ["Ga", 0.5, 0.0, 0.225], ["Ga", 0.6667, 0.3333, 0.225], ["Ga", 0.8333, 0.6667, 0.225], ["Ga", 0.8333, 0.1667, 0.225], ["N", 0.1667, 0.6667, 0.2389], ["N", 0.3333, 1.0, 0.2389], ["N", 0.1667, 0.1667, 0.2389], ["N", 0.3333, 0.5, 0.2389], ["N", 0.5, 0.8333, 0.2389], ["N", 0.5, 0.3333, 0.2389], ["N", 0.6667, 0.6667, 0.2389], ["N", 0.8333, 1.0, 0.2389], ["N", 0.6667, 0.1667, 0.2389], ["N", 0.8333, 0.5, 0.2389], ["N", 0.0, 0.8333, 0.2389], ["N", 1.0, 0.3333, 0.2389], ["H", 0.3333, 1.0, 0.261], ["H", 0.1667, 0.1667, 0.261], ["H", 0.3333, 0.5, 0.261], ["H", 0.5, 0.8333, 0.261], ["H", 0.6667, 0.6667, 0.261], ["H", 0.6667, 0.1667, 0.261], ["H", 0.8333, 0.5, 0.261], ["H", 0.0, 0.8333, 0.261], ["H", 1.0, 0.3333, 0.261], ["O", 0.2014, 0.8308, 0.6459], ["Si", 0.3176, 0.633, 0.6795], ["O", 0.3909, 0.6758, 0.872], ["O", 0.4611, 0.8295, 0.8259], ["O", 0.9985, 0.3291, 0.9173], ["O", 0.2352, 0.3541, 0.8031], ["Si", 0.9833, 0.035, 0.7197], ["O", 0.0153, 0.1187, 0.8074], ["O", 0.8346, 0.2147, 0.8738], ["N", 0.0134, 0.9991, 0.9552], ["Si", 0.197, 0.1989, 0.8834], ["Si", 0.3953, 0.4567, 0.795], ["O", 0.6576, 0.7313, 0.9398], ["O", 0.4111, 0.4862, 0.7598], ["O", 0.8589, 0.5216, 0.7775], ["Si", 0.8237, 0.2385, 0.8072], ["Si", 0.8524, 0.9067, 0.6625], ["O", 0.9176, 0.8363, 0.6411], ["Si", 0.1195, 0.4315, 0.9399], ["O", 0.393, 0.0717, 0.7114], ["Si", 0.0997, 0.2697, 0.823], ["N", 0.004, 0.1843, 0.7036], ["O", 0.1564, 0.8471, 0.8505], ["O", 0.4015, 0.7533, 0.7034], ["O", 0.1603, 0.2636, 0.8552], ["O", 0.974, 0.5836, 0.6412], ["O", 0.7229, 0.5705, 0.6463], ["O", 0.1589, 0.6059, 0.6777], ["O", 0.5131, 0.9696, 0.7405], ["O", 0.5289, 0.4149, 0.6891], ["Si", 0.2438, 0.6146, 0.8896], ["O", 0.1883, 0.8751, 0.9623], ["O", 0.4554, 0.4042, 0.6401], ["O", 0.8391, 0.1618, 0.7782], ["O", 0.6448, 0.754, 0.8465], ["O", 0.4734, 0.01, 0.9622], ["O", 0.516, 0.852, 0.9222], ["Si", 0.0152, 0.7612, 0.8318], ["O", 0.3143, 0.4969, 0.6946], ["Si", 0.0622, 0.5154, 0.8348], ["Si", 0.6954, 0.4406, 0.889], ["O", 0.173, 0.7503, 0.7349], ["N", 0.7554, 0.6501, 0.8009], ["O", 0.9614, 0.0696, 0.6495], ["Si", 0.6559, 0.1669, 0.6601], ["O", 0.5442, 0.3063, 0.899], ["Ti", 0.3571, 0.7979, 0.7379], ["O", 0.2052, 0.619, 0.8181], ["O", 0.0371, 0.7885, 0.7969], ["O", 0.1787, 0.3442, 0.9587], ["Si", 0.0149, 0.6896, 0.7228], ["Si", 0.7666, 0.7803, 0.8232], ["O", 0.6915, 0.3606, 0.9616], ["Si", 0.685, 0.1053, 0.8591], ["Ti", 0.3751, 0.8601, 0.9413], ["Si", 0.2914, 0.1363, 0.7166], ["O", 0.0456, 0.0875, 0.8961], ["O", 0.4355, 0.5994, 0.8115], ["Si", 0.9374, 0.3666, 0.8883], ["O", 0.7319, 0.1, 0.8266], ["Si", 0.5485, 0.1085, 0.7229], ["O", 0.1787, 0.3383, 0.6492], ["N", 0.8263, 0.4151, 0.9021], ["Si", 0.0904, 0.6944, 0.6636], ["Ti", 0.9987, 0.2328, 0.6686], ["O", 0.0234, 0.7406, 0.6898], ["Si", 0.6007, 0.4319, 0.6585], ["Ti", 0.3444, 0.3757, 0.675], ["Ti", 0.7699, 0.4237, 0.7444], ["Ti", 0.8282, 0.3578, 0.944], ["Si", 0.8873, 0.0452, 0.7839], ["N", 0.2998, 0.1642, 0.9579], ["O", 0.6984, 0.5672, 0.906], ["O", 0.6357, 0.3037, 0.6482], ["O", 0.2458, 0.5385, 0.9194], ["O", 0.4479, 0.4484, 0.9587], ["O", 0.9186, 0.0069, 0.7522], ["O", 0.8296, 0.2159, 0.9611], ["O", 0.1299, 0.0313, 0.7249], ["O", 0.9654, 0.5914, 0.8345], ["O", 0.3795, 0.6558, 0.6471], ["Si", 0.5292, 0.7992, 0.8547], ["O", 0.2742, 0.1982, 0.6859], ["O", 0.6701, 0.9322, 0.9697], ["O", 0.4089, 0.0159, 0.8993], ["O", 0.5709, 0.1595, 0.8588], ["O", 0.8159, 0.2096, 0.649], ["O", 0.6395, 0.2386, 0.7443], ["O", 0.2317, 0.7493, 0.9022], ["O", 0.2834, 0.3064, 0.9099], ["O", 0.8361, 0.6535, 0.9577], ["O", 0.3048, 0.1394, 0.872], ["O", 0.3249, 0.7152, 0.9644], ["Ti", 0.2267, 0.9016, 0.8869], ["O", 0.7829, 0.9008, 0.8005], ["Si", 0.4619, 0.1626, 0.8821], ["O", 0.6117, 0.9478, 0.8713], ["Si", 0.4897, 0.3947, 0.7568], ["N", 0.0912, 0.4976, 0.871], ["O", 0.9183, 0.5166, 0.7205], ["O", 0.9281, 0.7357, 0.7449], ["O", 0.8896, 0.82, 0.9109], ["O", 0.534, 0.0313, 0.6454], ["Si", 0.167, 0.0004, 0.949], ["Si", 0.3636, 0.6951, 0.8061], ["Si", 0.6585, 0.8789, 0.9371], ["O", 0.906, 0.8113, 0.8424], ["O", 0.1581, 0.9558, 0.9148], ["O", 0.8789, 0.9092, 0.697], ["O", 0.6427, 0.4787, 0.7416], ["O", 0.6827, 0.4577, 0.8536], ["N", 0.9922, 0.3471, 0.8211], ["N", 0.5049, 0.3855, 0.7949], ["Si", 0.9398, 0.9798, 0.921], ["O", 0.0315, 0.4866, 0.9598], ["O", 0.3633, 0.7236, 0.7721], ["Ti", 0.6863, 0.4522, 0.8138], ["O", 0.6509, 0.1546, 0.6945], ["Si", 0.3163, 0.3155, 0.9449], ["Si", 0.7723, 0.689, 0.9297], ["Si", 0.8943, 0.6862, 0.7789], ["O", 0.7997, 0.9922, 0.9201], ["O", 0.6976, 0.8595, 0.6507], ["O", 0.3752, 0.2523, 0.7411], ["O", 0.7315, 0.3136, 0.8061]]}, "definitions": "The barrier for holes is the channel's valence edge less the insulator's, and that for electrons is the insulator's conduction edge less the channel's. By our own rule, the glass's valence edge passes over one filled level for every 20 anions, which in oxides usually puts it 0.2 to 0.7 eV under the highest, and with nitrogen can put it further. Its conduction edge passes over up to as many empty levels that are spread over fewer than ten atoms.", "run_times": ["r²SCAN and HSE06 on the channel's crystal (4 atoms): 11 s on 16 vCPUs (Intel Xeon).", "melt, quench and vibrations of the glass with PET-MAD, 6 runs (116 atoms): 2,561 to 2,648 s each on 4 vCPUs (AMD EPYC).", "r²SCAN relaxation of the glass in the DFT code, 6 runs (116 atoms): 139 to 370 s each on 16 vCPUs (Intel Xeon).", "levels of the glass in the DFT code, once with HSE06 and twice with dielectric-dependent PBE0, 6 runs (116 atoms): 276 to 743 s each on 16 vCPUs (Intel Xeon).", "melt and quench of the insulator on the channel with PET-MAD, 10 runs (293 atoms): 1,291 to 1,917 s each on 16 vCPUs (AMD EPYC).", "r²SCAN relaxation of the stack in the DFT code, 10 runs (383 atoms): 538 to 1,425 s each on 16 vCPUs (Intel Xeon)."]}